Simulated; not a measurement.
{"formula": "LaVGe3", "space_group": "P6_3/mmc", "property": "orbital make-up of the electronic states", "method": {"name": "r²SCAN, with Löwdin's projections of the states", "program": "our DFT code", "known_error": "In our tests on 61 crystals, our DFT code and VASP agreed within 0.05 eV on a centre and 1 point on a share nine times in ten, but another choice of orbitals often changes a share by 10 to 60% of itself, and typically moves a centre by 0.1 eV, or by 0.3 for an early metal's d and 0.7 for a metal's p."}, "notes": ["Our DFT code projects the states on free atoms' orbitals, made orthogonal by Löwdin's method, and our own script averages over energy, so counts and shares are approximate.", "A shell's centre is the mean energy of the middle 80% of its filled states, over all its element's atoms, and its marks are the means around their 10% and 90% points. Its count includes its share of the bonds, so a formally empty shell has one too.", "Energies are from the Fermi level, and states are counted down to −12 eV, or −17 for La 5d, V 3d, Ge 4s and Ge 4p. A shell may have gaps between its marks, so its centre is a mean and needn't be a level. Weight in a distant band can pull a mark far out, and the centre too.", "Densities of states are of both spins, and are converged to about 5%, except beside narrow peaks and in dips. Those at the Fermi level are averaged over about 0.1 eV, so beside a steep edge they take in its tail.", "The rest of the states lies in shells that aren't named, such as most elements' outer s, or in no orbital, as between the atoms. Most metals' empty p shells aren't projected on, so their neighbours' counts and shares take in part of that weight.", "The d shell of La is wide enough to take in part of the neighbours' states, so its weight in the filled states and at the Fermi level can be too high.", "The f shell of La is empty in the free atom, so its count is mixed in from other states, and its weight in the filled states and at the Fermi level depends much on the projection.", "The remaining notes are on the crystal's structure and ground state.", "r²SCAN can give a metal moments that are too large, or that the real one lacks, and can choose the wrong order."], "structure": {"cell": {"a": 6.26, "c": 5.815}, "sites": [["La", "2c", "1/3", "2/3", 0.25], ["V", "2a", 0, 0, 0], ["Ge", "6h", 0.803, 0.606, 0.25]], "relaxed_in": "r²SCAN", "starting_structure": "a calculated one from the Materials Project"}, "values": {"filled_shells": {"La 5d": {"electrons_per_atom": 2.2, "centre_eV": -3.42, "lower_mark_eV": -8.8, "upper_mark_eV": -1.0}, "La 4f": {"electrons_per_atom": 0.2, "centre_eV": -1.58, "lower_mark_eV": -5.4, "upper_mark_eV": -0.4}, "V 3d": {"electrons_per_atom": 4.0, "centre_eV": -1.6, "lower_mark_eV": -4.1, "upper_mark_eV": -0.3}, "Ge 4s": {"electrons_per_atom": 1.3, "centre_eV": -8.69, "lower_mark_eV": -11.1, "upper_mark_eV": -5.5}, "Ge 4p": {"electrons_per_atom": 2.7, "centre_eV": -2.96, "lower_mark_eV": -6.9, "upper_mark_eV": -1.0}}, "states_at_the_fermi_level_per_eV_per_atom": 0.12, "mean_states_per_eV_per_atom_in_ranges_from_the_fermi_level": {"−1.5 to 0 eV": 0.61, "−0.3 to 0 eV": 0.38, "0 to 0.3 eV": 0.075, "0 to 1.5 eV": 0.54}, "shares_at_the_fermi_level_percent": {"V 3d": 61, "Ge 4p": 24, "La 5d": 8, "La 4f": 3, "the rest": 3}, "states_at_the_fermi_level_per_eV_per_atom_of_its_element": {"La 5d": 0.048, "La 4f": 0.019, "V 3d": 0.38, "Ge 4s": 0.001, "Ge 4p": 0.05}}, "ground_state": {"method": "r²SCAN", "program": "our DFT code", "energy_above_hull_meV_per_atom": 0, "magnetic_order": "antiferromagnetic"}, "notes_on_the_results": {"notes": ["Within 1.5 eV of the Fermi level the density of states, per eV and atom and averaged over about 0.1 eV, is highest (1.23) at the upper end of that range. Within 1.5 eV of the Fermi level it is lowest (0.073) at +0.10 eV."]}, "run_times": {"this_property": ["Our DFT code, r²SCAN single point with density of states (10 atoms, 294 k-points, 12×12×12 k-mesh for the density of states, spin-polarised): 57 s on 16 vCPUs (AMD EPYC)."]}}